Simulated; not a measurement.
{"material": "amorphous Ta₀.₆Pr₀.₄O₂.₁ on 4H-SiC", "family": "amorphous insulators on GaN and silicon carbide", "design": {"channel": "4H-SiC", "host": "Ta", "guest": "Pr", "share": 0.4, "nitrogen": 0}, "what": "one cell of amorphous Ta₀.₆Pr₀.₄O₂.₁", "formula": "Pr12Ta18O63", "method": "Quenched from the melt with the learned potential PET-MAD, which also gave the vibrations, and relaxed with its cell in r²SCAN (our DFT code). The gap with vibrations is from one snapshot, so its difference from the gap at rest is noisy. A gap is at Γ. It passes over one filled level for every 20 anions, and up to as many empty ones that are spread over fewer than ten atoms. The optical permittivity is from r²SCAN in VASP.", "check_against_measurements": {"summary": "Barriers for holes were compared with 18 photoemission values from three groups, mostly of simple oxides on GaN. A change of insulator within one group's values was 0.63 eV off, against 1.03 eV for predicting no change, but among the metal oxides alone it was hardly better than predicting no change. Barriers for electrons failed the same check (1.6 eV off, no better than no change), and oxynitrides, the interface's own dipole and the other properties are unchecked.", "properties": {"barrier for holes": {"bar": "missed, with an error in a change of 0.63 eV, where 0.5 was allowed and predicting no change gives 1.03", "least_change_taken_as_resolved": "0.65 eV"}}, "failed": {"barrier for electrons": "an error in a change of 1.63 eV, against a bar of 0.50 and 1.60 for predicting no change"}}, "caveats": ["The learned potential treated Pr as La. DFT has Pr with its 4f shell in the core, so the edges leave out any 4f levels.", "The hybrid's gaps of these glasses can miss those of real films by about 2 eV either way. Silica's is 9.9 eV against a measured 8.9 (Afanas'ev and Stesmans, 2000), and MgO's barriers on GaN are 2.3 eV for holes and 0.1 for electrons, against a measured 1.2 and 2.8 (Supardan and colleagues, 2019)."], "caution": "Some of these results are doubtful; see the notes after them.", "quench_ps": 15.0, "partly_crystallised": false, "density_g_cm3": 7.003, "optical_permittivity_zz": 3.905, "gap_ev": {"r2scan": 4.038, "hse06": 5.1, "dielectric_dependent_pbe0": 5.923, "dielectric_dependent_pbe0_with_vibrations": 5.851}, "cations": {"Pr": {"anions_around": 7.0, "median_bond_angstrom": 2.464}, "Ta": {"anions_around": 5.611, "median_bond_angstrom": 1.962}}, "largest_force_left_ev_angstrom": 0.039, "structure_from_learned_potential": {"lattice_angstrom": [[11.2, 0.0, 0.0], [0.0, 11.2, 0.0], [0.0, 0.0, 11.2]], "sites_fractional": [["O", 0.4365, 0.3153, 0.3497], ["Pr", 0.3471, 0.772, 0.0667], ["O", 0.1866, 0.8931, 0.9674], ["Ta", 0.0533, 0.2044, 0.7569], ["O", 0.0517, 0.3757, 0.7116], ["O", 0.4517, 0.6122, 0.9822], ["O", 0.8532, 0.3379, 0.2164], ["Ta", 0.4055, 0.1704, 0.7533], ["Pr", 0.5162, 0.1596, 0.0281], ["Ta", 0.7066, 0.4544, 0.9583], ["O", 0.0881, 0.7975, 0.296], ["O", 0.7134, 0.9783, 0.22], ["O", 0.2978, 0.8036, 0.4522], ["Pr", 0.6582, 0.6426, 0.2629], ["O", 0.5334, 0.8247, 0.6265], ["O", 0.2934, 0.42, 0.0571], ["O", 0.8521, 0.8417, 0.0898], ["Ta", 0.426, 0.4468, 0.9542], ["O", 0.3413, 0.0282, 0.6887], ["Ta", 0.9219, 0.27, 0.0796], ["O", 0.3072, 0.9156, 0.2139], ["O", 0.1319, 0.5796, 0.6743], ["O", 0.3347, 0.069, 0.9117], ["O", 0.1127, 0.044, 0.7969], ["O", 0.5059, 0.0903, 0.275], ["Ta", 0.3578, 0.1751, 0.3073], ["O", 0.0233, 0.2304, 0.9241], ["O", 0.4242, 0.2857, 0.89], ["Ta", 0.6884, 0.8761, 0.054], ["O", 0.2426, 0.263, 0.7545], ["Pr", 0.9698, 0.9165, 0.6592], ["Pr", 0.5399, 0.6903, 0.7948], ["Ta", 0.1881, 0.7063, 0.5771], ["O", 0.7134, 0.2089, 0.3724], ["O", 0.0706, 0.3497, 0.1123], ["O", 0.7427, 0.5674, 0.0735], ["O", 0.8551, 0.7177, 0.3176], ["Ta", 0.2101, 0.9127, 0.3441], ["O", 0.5632, 0.7945, 0.1329], ["Pr", 0.2864, 0.4705, 0.3375], ["O", 0.2852, 0.0617, 0.4166], ["O", 0.3839, 0.821, 0.8546], ["Pr", 0.9063, 0.692, 0.9547], ["O", 0.9379, 0.114, 0.1183], ["O", 0.1148, 0.0461, 0.258], ["Ta", 0.8269, 0.3593, 0.3942], ["O", 0.6934, 0.458, 0.3548], ["O", 0.7553, 0.9534, 0.6829], ["O", 0.1163, 0.1794, 0.5847], ["Ta", 0.2233, 0.4265, 0.6961], ["O", 0.9085, 0.1452, 0.7054], ["O", 0.59, 0.7927, 0.409], ["O", 0.5604, 0.3852, 0.0509], ["O", 0.0652, 0.9783, 0.4597], ["Ta", 0.0989, 0.1499, 0.4268], ["O", 0.8204, 0.5212, 0.8496], ["Ta", 0.1438, 0.5067, 0.0897], ["O", 0.7642, 0.3496, 0.5543], ["O", 0.166, 0.6041, 0.4294], ["O", 0.3021, 0.4223, 0.5532], ["O", 0.2049, 0.2658, 0.348], ["Ta", 0.6534, 0.0587, 0.3583], ["O", 0.252, 0.6136, 0.168], ["O", 0.4905, 0.2482, 0.6304], ["O", 0.7739, 0.7299, 0.5836], ["O", 0.3308, 0.4882, 0.8081], ["Pr", 0.9067, 0.5708, 0.6563], ["O", 0.789, 0.9564, 0.4371], ["O", 0.3469, 0.6684, 0.6261], ["Pr", 0.918, 0.9382, 0.2676], ["O", 0.6953, 0.7762, 0.9175], ["Pr", 0.55, 0.4081, 0.5106], ["Pr", 0.6976, 0.1533, 0.6693], ["O", 0.9522, 0.224, 0.403], ["O", 0.9304, 0.4987, 0.4313], ["Ta", 0.4666, 0.711, 0.5029], ["O", 0.7853, 0.3029, 0.9762], ["O", 0.0152, 0.7329, 0.5241], ["O", 0.5602, 0.5981, 0.5877], ["O", 0.092, 0.5772, 0.9558], ["O", 0.6557, 0.0216, 0.9913], ["Ta", 0.2654, 0.9333, 0.8151], ["O", 0.942, 0.7428, 0.7684], ["O", 0.5549, 0.1183, 0.8117], ["O", 0.5935, 0.0333, 0.5144], ["Ta", 0.6878, 0.866, 0.5557], ["Ta", 0.0007, 0.6478, 0.3576], ["Pr", 0.1601, 0.0887, 0.0439], ["O", 0.327, 0.1786, 0.1455], ["O", 0.1757, 0.8394, 0.6854], ["O", 0.0297, 0.5653, 0.2108], ["O", 0.4581, 0.5911, 0.3769], ["O", 0.5833, 0.4796, 0.8426]]}, "structure_after_r2scan": {"lattice_angstrom": [[11.076, -0.186, 0.085], [-0.186, 11.25, 0.035], [0.085, 0.035, 11.337]], "sites_fractional": [["O", 0.4323, 0.3215, 0.3466], ["Pr", 0.3585, 0.7872, 0.0607], ["O", 0.1917, 0.9038, 0.9762], ["Ta", 0.0516, 0.2031, 0.7629], ["O", 0.0526, 0.3708, 0.7143], ["O", 0.4391, 0.6187, 0.9731], ["O", 0.8647, 0.3412, 0.2264], ["Ta", 0.4104, 0.1763, 0.7617], ["Pr", 0.5163, 0.1582, 0.0281], ["Ta", 0.7074, 0.4565, 0.9619], ["O", 0.0945, 0.792, 0.2988], ["O", 0.7058, 0.9924, 0.189], ["O", 0.3007, 0.8034, 0.4591], ["Pr", 0.6713, 0.626, 0.2697], ["O", 0.5443, 0.8187, 0.6152], ["O", 0.2834, 0.4299, 0.0561], ["O", 0.8425, 0.8501, 0.076], ["Ta", 0.4234, 0.4516, 0.9578], ["O", 0.348, 0.0334, 0.6955], ["Ta", 0.918, 0.2784, 0.0839], ["O", 0.33, 0.9062, 0.2276], ["O", 0.1317, 0.5788, 0.6817], ["O", 0.3358, 0.0777, 0.9103], ["O", 0.1094, 0.0408, 0.7968], ["O", 0.5063, 0.1022, 0.2695], ["Ta", 0.356, 0.1811, 0.3005], ["O", 0.0225, 0.2219, 0.927], ["O", 0.4236, 0.2898, 0.8963], ["Ta", 0.6642, 0.8649, 0.0575], ["O", 0.2458, 0.2623, 0.7521], ["Pr", 0.9799, 0.9256, 0.6572], ["Pr", 0.527, 0.6885, 0.7873], ["Ta", 0.193, 0.7091, 0.5868], ["O", 0.7243, 0.2016, 0.3656], ["O", 0.0482, 0.3889, 0.075], ["O", 0.7505, 0.5684, 0.074], ["O", 0.8676, 0.7068, 0.3052], ["Ta", 0.2183, 0.911, 0.3431], ["O", 0.5735, 0.7561, 0.1445], ["Pr", 0.277, 0.4721, 0.3398], ["O", 0.2831, 0.066, 0.4135], ["O", 0.3771, 0.8228, 0.8482], ["Pr", 0.8969, 0.7015, 0.9488], ["O", 0.9485, 0.1251, 0.1299], ["O", 0.1249, 0.0301, 0.2476], ["Ta", 0.8304, 0.3557, 0.4028], ["O", 0.6933, 0.4441, 0.3592], ["O", 0.7682, 0.9509, 0.6537], ["O", 0.1151, 0.1711, 0.5874], ["Ta", 0.2251, 0.4264, 0.6959], ["O", 0.9044, 0.1456, 0.7115], ["O", 0.5923, 0.7801, 0.4006], ["O", 0.5547, 0.3971, 0.0567], ["O", 0.0578, 0.9775, 0.4546], ["Ta", 0.0987, 0.146, 0.4321], ["O", 0.8266, 0.5185, 0.8516], ["Ta", 0.149, 0.534, 0.0961], ["O", 0.7558, 0.3362, 0.5563], ["O", 0.1725, 0.6047, 0.4454], ["O", 0.3036, 0.4214, 0.5524], ["O", 0.1995, 0.2633, 0.339], ["Ta", 0.6552, 0.0568, 0.3421], ["O", 0.2723, 0.6234, 0.1745], ["O", 0.4965, 0.2452, 0.6321], ["O", 0.7767, 0.72, 0.5648], ["O", 0.3346, 0.4858, 0.8055], ["Pr", 0.9075, 0.5762, 0.6592], ["O", 0.7852, 0.9435, 0.4017], ["O", 0.3501, 0.6733, 0.6354], ["Pr", 0.9231, 0.9309, 0.2465], ["O", 0.6803, 0.7786, 0.9145], ["Pr", 0.5425, 0.4058, 0.5089], ["Pr", 0.6955, 0.1451, 0.6545], ["O", 0.9561, 0.2284, 0.4143], ["O", 0.9265, 0.5006, 0.4466], ["Ta", 0.4667, 0.7041, 0.5], ["O", 0.774, 0.3007, 0.9904], ["O", 0.0195, 0.7335, 0.5274], ["O", 0.5534, 0.5912, 0.59], ["O", 0.0958, 0.639, 0.9896], ["O", 0.5331, 0.9558, 0.0174], ["Ta", 0.2642, 0.9379, 0.8187], ["O", 0.9347, 0.7509, 0.7621], ["O", 0.5671, 0.1291, 0.8193], ["O", 0.5994, 0.0251, 0.4976], ["Ta", 0.6974, 0.8564, 0.5349], ["Ta", 0.0097, 0.6483, 0.3702], ["Pr", 0.1587, 0.0961, 0.0423], ["O", 0.3298, 0.1846, 0.1388], ["O", 0.1774, 0.842, 0.6911], ["O", 0.0649, 0.5417, 0.2483], ["O", 0.4581, 0.5806, 0.3822], ["O", 0.5851, 0.4887, 0.8505]]}, "notes_on_the_results": {"known_limit": "Against 12 measured cases on GaN and SiC, ten of this method's conduction edges were within about 0.8 eV, as often high as low. MgO's was about 3 eV too low, and that of an oxide of Al and Ti 1.5 eV too high. So a change in the barrier for electrons between insulators was no better than predicting none. Where our DFT code holds a lanthanide's 4f shell in the core, it uses pslibrary's PAW files with an added f projector. That projector was set by agreement with VASP, so a repeat in VASP isn't wholly independent. "}, "run_times": ["r²SCAN and HSE06 on the channel's crystal in our DFT code (8 atoms): 8 s on 16 vCPUs (Intel Xeon).", "melt, quench and vibrations of the glass with PET-MAD, 6 runs (93 atoms): 1,239 to 1,942 s each on 4 vCPUs (AMD EPYC).", "r²SCAN relaxation of the glass in our DFT code, 6 runs (93 atoms): 182 to 461 s each on 16 vCPUs (AMD EPYC).", "levels of the glass in our DFT code, once with HSE06 and twice with dielectric-dependent PBE0, 6 runs (93 atoms): 188 to 237 s each on 16 vCPUs (AMD EPYC).", "melt and quench of the insulator on the channel with PET-MAD, 10 runs (273 atoms): 677 to 1,231 s each on 16 vCPUs (AMD EPYC, Intel Xeon).", "r²SCAN relaxation of the stack in our DFT code, 10 runs (369 atoms): 244 to 785 s each on 16 vCPUs (AMD EPYC, Intel Xeon)."]}